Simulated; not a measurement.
{"material": "amorphous SiO₂/largely crystalline HfO₂ with an oxide layer of 50% Mg and 50% Rb", "family": "dipole layers between amorphous silica and largely crystalline hafnia", "design": {"dopant": "Rb", "codopant": "Mg", "share": 50}, "added_cations_1e14_per_cm2": {"Mg": 3.63, "Rb": 3.63}, "method": "Learned potentials made this structure. NEP89 quenched the two films, and PET-MAD relaxed them, and then, with every mass set to 25 u, melted the middle of the stack at 5000 K, held it at 3200 K for 4.5 ps, cooled it to 1400 K in 9 ps and then to 100 K, and relaxed it. r²SCAN at 500 eV (PAW, Γ point, dipole correction) then relaxed it for up to 12 steps, towards 0.12 eV/Å. Atoms tagged 0 stayed where the potentials put them, and those tagged 2 moved as one body. The undoped stacks' and crystalline oxides' values were calculated beforehand in the DFT code, with the same PAW files. A threshold shift is the vacuum step of a blank, which is the same stack with a layer of HfO₂, less this stack's.", "check_against_measurements": "This method missed its check: for six elements, differences between mean shifts were 0.32 V off, where 0.25 was allowed and predicting no change gives 0.44. That supports a large change's direction, and not its size. The other quantities are unchecked. No measured shift was compared for Rb.", "limits": "There is no silicon channel, gate metal or fixed charge, and the layer was put at the interface by hand. The potentials have no explicit long-range electrostatics. PET-MAD's energies favour large dipoles more than r²SCAN's do, so it probably exaggerates differences between layers. The slab's free faces can set its gap. The melt's height is fixed by an assumed volume for each oxide, which the added thickness mostly repeats.", "note": "This is one small glass. Its step scatters from glass to glass by 0.6 to 1.2 V, depending on the layer, so only the mean of many is a prediction. A state's shares are as the DFT code divides it among the atoms, and another division would give other shares.", "zero_of_the_shifts": "The blank only adds HfO₂ to HfO₂, which should shift nothing, yet its vacuum step lies 0.26 ± 0.05 V from that of the stack with no layer, for an unknown cause. So the zero of these shifts is unsure by about that much, and those from the blank were mostly more negative than the measured ones.", "threshold_shift_of_all_cells_V": {"mean": -1.329, "standard_error": 0.092, "cells": 126, "mean_from_the_stack_with_no_layer": -1.071}, "r2SCAN": {"vacuum_step_hafnia_less_silica_eV": -0.805, "slab_gap_eV": 3.392, "highest_filled_state_shares": {"Si": 0.0, "O": 0.93, "Hf": 0.03, "Mg": 0.01, "Rb": 0.03}, "lowest_empty_state_shares": {"Si": 0.0, "O": 0.4, "Hf": 0.6, "Mg": 0.0, "Rb": 0.0}, "threshold_shift_V": -0.668, "largest_force_left_eV_per_angstrom": 0.06, "dopants": {"Mg": {"effective_coordination_number": 4.24, "oxygen_bond_angstrom": 2.003, "share_of_its_oxygens_on_Si": 0.18, "share_of_its_oxygens_on_Hf": 0.82}, "Rb": {"effective_coordination_number": 6.67, "oxygen_bond_angstrom": 3.07, "share_of_its_oxygens_on_Si": 0.71, "share_of_its_oxygens_on_Hf": 0.39}}, "Si_O_Si_bridges": 46, "oxygens_on_one_Si": 5, "O_O_bonds": 0}, "structure_from_the_learned_potentials": {"cell_angstrom": [10.5, 10.5, 29.0], "elements": "Si Si O O O O O Si O O Si O O O Si O O O Si O O Si Si O O O O Si O O O O Si O Si O Si O Si O O O O O Si O Si Si Si O O Si Si O O O O O O Si O O O O O Si O Si Si O Si O O O O Hf O Hf Hf Hf O O O O O O Hf Hf Hf O O O Hf Hf Hf O O O O O Hf O O O O Hf Hf O O Hf O Hf O O O Hf Hf O O O Hf Hf O O Hf O Hf Hf O Hf O Hf O O O O O O O O O O O O Mg O O O Rb Mg O Rb Mg Rb Mg Rb O O", "tags": "00011101010000001100100100011011000111101101111110000000010110110001011022212212211211211212211211212222111122221212121212111122212211111111222211111111111111", "positions_angstrom": [[7.484, 8.54, 6.32], [7.099, 0.85, 6.308], [1.597, 6.34, 5.978], [5.562, 0.574, 12.08], [5.488, 4.516, 12.115], [8.181, 0.152, 11.719], [4.735, 9.194, 8.986], [1.893, 9.345, 11.733], [6.748, 2.186, 5.442], [9.977, 1.886, 11.33], [2.865, 2.581, 6.445], [6.34, 3.605, 7.553], [8.898, 7.745, 6.367], [1.711, 3.65, 6.008], [1.023, 4.974, 6.619], [5.766, 0.5, 7.208], [3.112, 5.531, 12.188], [1.932, 4.942, 14.993], [5.43, 6.338, 6.083], [4.28, 2.982, 5.805], [7.043, 2.516, 11.106], [6.027, 9.98, 8.459], [9.657, 0.68, 8.139], [8.006, 4.668, 12.374], [5.428, 6.012, 7.698], [2.886, 7.628, 7.934], [1.308, 4.886, 8.221], [3.968, 4.224, 11.745], [1.277, 6.447, 10.501], [9.919, 5.189, 6.427], [6.68, 0.29, 9.667], [1.926, 7.926, 12.578], [6.574, 5.019, 8.335], [10.076, 2.051, 8.933], [5.82, 3.424, 6.012], [1.639, 2.858, 10.273], [6.808, 0.915, 11.148], [3.572, 2.853, 12.591], [1.719, 6.366, 12.073], [6.456, 7.503, 5.654], [3.792, 1.4, 10.535], [10.083, 4.491, 10.037], [7.07, 8.876, 7.868], [4.29, 1.051, 14.067], [6.889, 4.13, 11.398], [6.728, 4.858, 9.921], [0.593, 4.534, 14.165], [4.005, 1.151, 12.349], [9.67, 0.297, 11.04], [3.097, 2.569, 8.044], [2.08, 8.963, 5.848], [1.762, 10.338, 6.679], [2.645, 7.499, 6.33], [8.332, 1.097, 7.328], [2.472, 10.2, 8.122], [7.482, 9.965, 5.508], [10.321, 6.966, 8.378], [2.464, 8.886, 10.292], [4.007, 6.961, 5.64], [0.482, 5.71, 9.334], [2.804, 10.48, 12.394], [2.395, 1.121, 5.924], [9.53, 10.241, 9.479], [3.883, 3.978, 10.142], [0.201, 0.15, 7.008], [9.241, 6.435, 7.257], [7.943, 5.784, 7.948], [0.056, 2.911, 10.183], [3.154, 8.936, 8.856], [0.312, 9.841, 11.699], [3.125, 2.6, 9.681], [5.884, 4.93, 5.356], [5.487, 4.213, 21.628], [5.489, 7.713, 21.621], [8.014, 0.72, 21.822], [0.278, 7.596, 19.43], [8.011, 7.718, 21.819], [4.23, 0.713, 23.205], [5.192, 0.661, 19.548], [9.48, 4.216, 23.217], [2.76, 7.71, 21.812], [6.028, 5.112, 14.909], [4.188, 6.117, 19.43], [0.24, 0.726, 21.624], [0.857, 3.005, 13.728], [3.371, 2.402, 16.138], [4.232, 4.211, 23.211], [2.842, 2.686, 18.135], [2.616, 9.631, 17.929], [5.52, 2.465, 23.585], [9.559, 5.771, 19.144], [0.236, 4.213, 21.634], [9.48, 7.716, 23.206], [7.898, 6.327, 18.096], [0.226, 4.217, 19.504], [3.081, 2.459, 23.64], [3.992, 9.29, 19.398], [4.183, 2.63, 19.708], [0.272, 9.468, 23.568], [1.497, 4.217, 17.997], [1.648, 9.464, 22.101], [0.238, 7.712, 21.623], [2.764, 0.716, 21.815], [3.081, 9.461, 23.626], [1.344, 0.775, 17.841], [7.593, 2.125, 18.059], [5.347, 4.375, 19.448], [3.655, 9.603, 16.257], [8.33, 5.971, 23.639], [9.484, 0.717, 23.208], [5.491, 0.723, 21.626], [1.644, 2.463, 22.114], [6.886, 4.294, 18.02], [5.52, 9.464, 23.573], [1.024, 9.524, 19.839], [6.896, 5.966, 22.11], [0.066, 0.891, 19.347], [8.012, 4.216, 21.831], [1.399, 2.428, 19.952], [3.082, 5.966, 23.636], [5.332, 7.738, 19.579], [6.899, 9.468, 22.109], [8.886, 0.485, 18.315], [1.449, 5.954, 20.017], [7.8, 5.675, 14.327], [6.34, 0.412, 17.923], [4.229, 7.711, 23.2], [1.644, 5.96, 22.113], [8.333, 9.467, 23.637], [4.675, 0.915, 15.988], [0.27, 5.968, 23.585], [6.896, 2.467, 22.116], [6.458, 7.799, 17.965], [9.435, 2.787, 18.928], [6.687, 2.294, 19.841], [3.848, 0.866, 18.032], [8.279, 6.33, 16.265], [6.685, 6.018, 20.004], [9.1, 8.113, 18.515], [4.16, 4.272, 17.751], [8.332, 2.466, 23.644], [5.52, 5.965, 23.577], [0.272, 2.463, 23.587], [2.76, 4.212, 21.828], [2.661, 3.098, 14.456], [6.395, 2.216, 16.286], [1.725, 7.709, 17.944], [7.621, 7.393, 13.589], [0.122, 7.544, 15.385], [2.645, 5.827, 18.246], [0.544, 5.678, 12.893], [8.775, 2.155, 13.984], [7.654, 9.437, 18.375], [4.775, 7.56, 14.251], [5.615, 4.044, 16.367], [8.178, 7.482, 11.05], [9.616, 4.713, 14.778], [6.569, 9.498, 20.072]]}, "structure_after_r2SCAN": {"cell_angstrom": [10.5, 10.5, 29.0], "elements": "Si Si O O O O O Si O O Si O O O Si O O O Si O O Si Si O O O O Si O O O O Si O Si O Si O Si O O O O O Si O Si Si Si O O Si Si O O O O O O Si O O O O O Si O Si Si O Si O O O O Hf O Hf Hf Hf O O O O O O Hf Hf Hf O O O Hf Hf Hf O O O O O Hf O O O O Hf Hf O O Hf O Hf O O O Hf Hf O O O Hf Hf O O Hf O Hf Hf O Hf O Hf O O O O O O O O O O O O Mg O O O Rb Mg O Rb Mg Rb Mg Rb O O", "tags": "00011101010000001100100100011011000111101101111110000000010110110001011022212212211211211212211211212222111122221212121212111122212211111111222211111111111111", "positions_angstrom": [[7.484, 8.54, 6.32], [7.099, 0.85, 6.308], [1.597, 6.34, 5.978], [5.506, 0.553, 12.058], [5.347, 4.49, 12.084], [8.136, 0.157, 11.716], [4.735, 9.194, 8.986], [1.864, 9.377, 11.707], [6.748, 2.186, 5.442], [9.927, 1.878, 11.332], [2.865, 2.581, 6.445], [6.34, 3.605, 7.553], [8.898, 7.745, 6.367], [1.711, 3.65, 6.008], [1.023, 4.974, 6.619], [5.766, 0.5, 7.208], [2.884, 5.452, 12.278], [1.538, 5.25, 14.931], [5.43, 6.338, 6.083], [4.28, 2.982, 5.805], [6.986, 2.53, 11.149], [6.027, 9.98, 8.459], [9.657, 0.68, 8.139], [7.826, 4.772, 12.381], [5.428, 6.012, 7.698], [2.886, 7.628, 7.934], [1.308, 4.886, 8.221], [3.82, 4.239, 11.736], [1.282, 6.471, 10.48], [9.919, 5.189, 6.427], [6.663, 0.323, 9.654], [1.942, 7.977, 12.566], [6.574, 5.019, 8.335], [10.076, 2.051, 8.933], [5.82, 3.424, 6.012], [1.608, 2.79, 10.278], [6.763, 0.918, 11.15], [3.411, 2.871, 12.573], [1.598, 6.439, 12.086], [6.456, 7.503, 5.654], [3.825, 1.472, 10.526], [10.088, 4.493, 10.046], [7.07, 8.876, 7.868], [4.256, 1.087, 14.022], [6.768, 4.143, 11.398], [6.668, 4.852, 9.915], [0.213, 4.864, 14.085], [3.961, 1.192, 12.337], [9.62, 0.296, 11.034], [3.097, 2.569, 8.044], [2.08, 8.963, 5.848], [1.762, 10.338, 6.679], [2.645, 7.499, 6.33], [8.332, 1.097, 7.328], [2.472, 10.2, 8.122], [7.482, 9.965, 5.508], [10.321, 6.966, 8.378], [2.453, 8.897, 10.285], [4.007, 6.961, 5.64], [0.486, 5.708, 9.332], [2.746, 10.537, 12.35], [2.395, 1.121, 5.924], [9.503, 10.236, 9.472], [3.746, 4.063, 10.123], [0.201, 0.15, 7.008], [9.241, 6.435, 7.257], [7.943, 5.784, 7.948], [0.031, 2.901, 10.201], [3.154, 8.936, 8.856], [0.273, 9.834, 11.682], [3.095, 2.628, 9.671], [5.884, 4.93, 5.356], [4.762, 4.69, 21.402], [4.764, 8.19, 21.396], [7.289, 1.197, 21.596], [-0.408, 8.06, 19.218], [7.286, 8.195, 21.593], [3.505, 1.19, 22.98], [4.48, 1.122, 19.35], [8.755, 4.692, 22.991], [2.035, 8.187, 21.586], [5.576, 5.581, 14.722], [3.494, 6.607, 19.145], [-0.485, 1.203, 21.398], [0.515, 3.387, 13.503], [2.949, 2.76, 15.878], [3.507, 4.688, 22.985], [2.237, 3.207, 17.812], [1.919, 10.075, 17.738], [4.795, 2.942, 23.359], [8.863, 6.245, 19.037], [-0.489, 4.69, 21.408], [8.755, 8.193, 22.98], [7.255, 6.783, 17.918], [-0.426, 4.683, 19.273], [2.356, 2.936, 23.414], [3.302, 9.742, 19.215], [3.498, 3.16, 19.432], [-0.453, 9.945, 23.342], [0.844, 4.685, 17.762], [0.924, 9.941, 21.875], [-0.487, 8.189, 21.398], [2.039, 1.193, 21.589], [2.356, 9.938, 23.4], [0.6, 1.174, 17.541], [6.956, 2.611, 17.895], [4.657, 4.879, 19.206], [3.08, 9.987, 16.163], [7.606, 6.448, 23.413], [8.759, 1.194, 22.983], [4.766, 1.2, 21.4], [0.92, 2.94, 21.888], [6.23, 4.78, 17.852], [4.795, 9.941, 23.347], [0.359, 9.999, 19.623], [6.171, 6.443, 21.885], [-0.588, 1.359, 19.098], [7.287, 4.694, 21.605], [0.709, 2.893, 19.716], [2.357, 6.443, 23.411], [4.65, 8.209, 19.341], [6.174, 9.945, 21.883], [8.167, 0.942, 18.183], [0.774, 6.423, 19.782], [7.439, 5.926, 14.243], [5.591, 0.832, 17.67], [3.504, 8.188, 22.975], [0.919, 6.438, 21.887], [7.608, 9.944, 23.411], [4.23, 1.237, 15.964], [-0.454, 6.445, 23.359], [6.171, 2.944, 21.89], [5.797, 8.245, 17.716], [8.793, 3.277, 18.621], [5.988, 2.736, 19.64], [3.094, 1.322, 17.898], [7.826, 6.666, 16.14], [5.982, 6.516, 19.789], [8.42, 8.582, 18.311], [3.531, 4.762, 17.456], [7.608, 2.943, 23.419], [4.795, 6.442, 23.352], [-0.453, 2.94, 23.362], [2.036, 4.689, 21.602], [2.296, 3.491, 14.224], [5.903, 2.699, 16.13], [1.014, 8.172, 17.706], [7.52, 7.614, 13.446], [-0.438, 8.006, 15.064], [1.953, 6.325, 17.952], [0.243, 5.998, 12.806], [8.578, 2.334, 13.96], [6.967, 9.891, 18.178], [4.67, 8.22, 14.246], [5.044, 4.489, 16.132], [8.348, 7.379, 10.996], [9.258, 4.995, 14.73], [5.868, 9.976, 19.84]]}, "run_times": ["melt and quench of 2 cells with the learned potential PET-MAD, 64 runs (158 atoms): 4,064 to 5,571 s each on 4 vCPUs (AMD EPYC).", "r²SCAN relaxation, 126 runs (158 atoms): 115 to 1,168 s each on 16 vCPUs (AMD EPYC, Intel Xeon).", "HSE06 single point, 4 runs (158 atoms): 514 to 966 s each on 16 vCPUs (AMD EPYC, Intel Xeon)."]}